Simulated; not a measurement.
{"formula": "Sr2NI", "space_group": "R-3m", "property": "band gap", "method": {"name": "HSE06, without phonons or spin–orbit coupling, but for the values that name the coupling", "program": "dft", "known_error": "In our tests on 150 semiconductors to which it gave 1 to 4 eV, HSE06 missed the measured gap by 0.3 eV on average, and was up to about 1 eV too narrow in ionic ones."}, "notes": ["The change that spin–orbit coupling makes to the gap is from HSE06 made self-consistent with it.", "Coordinates of k are in the reciprocal axes of the conventional cell."], "values": {"band_gap_eV": 2.84, "gap_type": "direct", "valence_top_at": "zone-boundary point k = (0, 0.5, 1)", "conduction_bottom_at": "zone-boundary point k = (0, 0.5, 1)", "least_direct_gap_eV": 2.84, "band_gap_with_spin_orbit_eV": 2.83, "least_direct_gap_with_spin_orbit_eV": 2.83}, "structure": {"cell": {"a": 3.994, "c": 23.087}, "sites": [["Sr", "6c", 0, 0, 0.2765], ["N", "3a", 0, 0, 0], ["I", "3b", 0, 0, 0.5]], "relaxed_in": "r²SCAN+rVV10", "starting_structure": "a measured one from the Crystallography Open Database"}, "ground_state": {"method": "r²SCAN+rVV10", "program": "dft", "energy_above_hull_meV_per_atom": 0, "band_gap_eV": 2.2, "band_gap_with_spin_orbit_eV": 2.19, "magnetic_order": "none"}, "notes_on_the_results": {"notes": ["The conduction bands are as low at Γ, to within 0.01 eV."]}, "run_times": {"this_property": ["HSE06 single point with band energies, 2 runs (4 atoms): 7 s (49 k-points, bands at 1 k-point) and 10 s (100 k-points, bands at 3 k-points) on 16 vCPUs (AMD EPYC).", "HSE06+SOC single point with band energies (4 atoms, 49 k-points, bands at 1 k-point): 32 s on 16 vCPUs (AMD EPYC).", "Together these used 13 vCPU-minutes."]}}